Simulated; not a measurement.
{"formula": "GaC5NH5I3", "space_group": "P-1", "property": "effective masses", "method": {"name": "r²SCAN+rVV10 without spin–orbit coupling or phonons, as the bare bands' conductivity masses, averaged over each edge's carriers at 300 K", "program": "The DFT code and BoltzTraP2 26.3.1"}, "notes": ["A carrier's mass is the harmonic mean over directions.", "The distance to the next band is the least at one k-point, among the states within 0.1 eV of the edge.", "Spin–orbit coupling on its heavy atoms can change the masses markedly.", "Values are capped at 50 mₑ. A heavier mass is only rough, and the interpolation's noise can make it far too light.", "Coordinates of k are in the reciprocal axes of the conventional cell.", "The remaining notes are on the crystal's structure and ground state.", "In a crystal of molecules, the gap in r²SCAN+rVV10 was typically 35 to 45% narrower than by G₀W₀ in our tests.", "With spin–orbit coupling a gap in r²SCAN+rVV10 is usually too narrow, so it needn't be nearer the real one than the gap without."], "structure": {"cell": {"a": 7.166, "b": 8.897, "c": 9.736, "alpha": 74.27, "beta": 79.43, "gamma": 67.91}, "sites": [["N", "2i", 0.2118, 0.4282, 0.2705], ["H", "2i", 0.0646, 0.3689, 0.1395], ["H", "2i", 0.2902, 0.0733, 0.1748], ["H", "2i", 0.3708, 0.4685, 0.4058], ["H", "2i", 0.3893, 0.8232, 0.5487], ["H", "2i", 0.4286, 0.0255, 0.6671], ["Ga", "2i", 0.0389, 0.6685, 0.2164], ["C", "2i", 0.1879, 0.3205, 0.2073], ["C", "2i", 0.3134, 0.1561, 0.2283], ["C", "2i", 0.36, 0.3764, 0.3571], ["C", "2i", 0.4683, 0.1021, 0.3166], ["C", "2i", 0.4914, 0.2138, 0.3821], ["I", "2i", 0.0503, 0.8071, 0.4092], ["I", "2i", 0.2066, 0.765, 0.9745], ["I", "2i", 0.3128, 0.3293, 0.7944]], "relaxed_in": "r²SCAN+rVV10", "starting_structure": "a measured one from the Crystallography Open Database"}, "values": {"electron_mass_mₑ": 9.1, "electron_masses_by_direction_mₑ": {"at 6° from c": 3.8, "at 16° from a": 22, "at 12° from the normal to the ac plane": 42}, "electron_density_of_states_mass_mₑ": 9.8, "effective_density_of_conduction_states_at_300_K_per_cm3": 7.7e+20, "conduction_bottom_at": "near k = (0.26, 0.28, 0.5)", "distance_to_the_next_conduction_band_eV": 0.03, "hole_mass_mₑ": 7.7, "hole_masses_by_direction_mₑ": {"along [1−10]": 2.8, "at 12° from [110]": 42, "at 3° from the normal to the ab plane": "over 50"}, "hole_density_of_states_mass_mₑ": 10, "effective_density_of_valence_states_at_300_K_per_cm3": 8.2e+20, "valence_top_at": "near k = (0.17, 0.21, 0.15)", "distance_to_the_next_valence_band_eV": 0.01}, "ground_state": {"method": "r²SCAN+rVV10", "program": "dft", "energy_above_hull_meV_per_atom": 135, "magnetic_order": "none"}, "notes_on_the_results": {"notes": ["The valence band comes within 0.02 eV of its top at a point near k = (0.26, 0.28, 0.5) too.", "Holes, whose edge lies at a point near k = (0.17, 0.21, 0.15): 2.78 mₑ along [1−10], 42.4 at 12° from [110] and 200 at 3° from the normal to the ab plane, with a harmonic mean of 7.73. Their band comes within 0.02 eV of that edge at a point near k = (0.26, 0.28, 0.5), where the gap counts as direct. Their density-of-states mass, with all bands and valleys, is 10.2 mₑ. At the edge's own wavevector, the next band lies 0.31 eV lower. Among the states within 0.1 eV of the edge, that vertical distance falls to about 0.01 eV."], "on_the_method": {"known_error": "We have no test on crystals of molecules or on bands as narrow as its electrons' and holes', whose masses depend strongly on the functional, and whose real carriers often hop as small polarons."}}, "run_times": {"this_property": ["r²SCAN+rVV10 single point with band energies, 6 runs (30 atoms, 18 k-points): from 15 s (bands at 2 k-points) to 1.7 min (bands at 320 k-points) on 16 vCPUs (Intel Xeon), summing to 4.7 min.", "BoltzTraP2, band interpolation and Boltzmann transport (30 atoms, 7 bands, 360 irreducible k-points): 5 s on 4 vCPUs (AMD EPYC).", "Together these used 75 vCPU-minutes."]}}